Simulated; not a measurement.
{"formula": "PdTiO4", "space_group": "I4_1md", "property": "self-trapping of a carrier as a small polaron", "of": {"carrier": "electron"}, "method": {"name": "r²SCAN supercell at one k-point, searched from several distortions in PBEsol, with the carrier's self-interaction avoided by taking its energy from an orbital of the distorted, neutral cell and its forces from a run with a twentieth of it, and corrected for the cell's size", "program": "VASP 6.6.1, with our DFT code for the permittivities, and pydefect 0.10.1 for the correction", "known_error": "In 34 cases in oxides and halides, of which only three were free holes, it agreed with measurement on whether a carrier traps itself."}, "caution": "Some of these results are doubtful; see the notes after them.", "values": {"trapping_energy_eV": null}, "structure": {"cell": {"a": 6.477, "c": 6.044}, "sites": [["Pd", "4a", 0, 0, 0], ["Ti", "4a", 0, 0, 0.4919], ["O", "8b", 0, 0.305, 0.5038], ["O", "8b", 0, 0.306, 0.99]], "relaxed_in": "r²SCAN", "starting_structure": "a calculated one from the Alexandria database"}, "ground_state": {"method": "r²SCAN", "program": "our DFT code", "energy_above_hull_meV_per_atom": 27, "magnetic_order": "none"}, "notes_on_the_results": {"notes": ["The supercell has 96 atoms, and its images lie 11.0 Å apart. In that cell, at one mean-value k-point, away from Γ, VASP relaxed three starting distortions with PBEsol. In r²SCAN, at that k-point, the undistorted cell's lowest empty orbital is 49% on Pd, 25% on Ti and 25% on O, counting only what lies within spheres about the atoms, which would miss much of it if it is s-like. The electron's level is the energy of the lowest empty orbital of the distorted, neutral cell.", "Self-trapping energy: not settled, since from one starting structure its level reached the other band edge, which a semilocal gap puts too near, and the method can't follow it there.", "No starting structure that finished left the electron localised.", "The remaining notes are on the crystal's structure and ground state.", "In our tests on compounds of Rh, Ir, Pd, Pt or Au with oxygen or a halogen, so narrow a gap in r²SCAN was typically 45 to 65% narrower than HSE06's, which may itself be too wide."]}, "run_times": {"this_property": ["Our DFT code, r²SCAN single point (12 atoms, 72 k-points): 9 s on 4 vCPUs (Intel Xeon).", "Our DFT code, r²SCAN DFPT Γ-point phonons, permittivity and Born charges with their ground state (12 atoms, 192 k-points, further k-points of its own for the field's response): 56 s on 16 vCPUs (Intel Xeon)."]}}